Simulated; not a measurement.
{"formula": "La4In2C", "space_group": "I4_1/amd", "property": "orbital make-up of the electronic states", "method": {"name": "r²SCAN, with Löwdin's projections of the states", "program": "our DFT code", "known_error": "In our tests on 61 crystals, our DFT code and VASP agreed within 0.05 eV on a centre and 1 point on a share nine times in ten, but another choice of orbitals often changes a share by 10 to 60% of itself, and typically moves a centre by 0.1 eV, or by 0.3 for an early metal's d and 0.7 for a metal's p."}, "notes": ["Our DFT code projects the states on free atoms' orbitals, made orthogonal by Löwdin's method, and our own script averages over energy, so counts and shares are approximate.", "A shell's centre is the mean energy of the middle 80% of its filled states, over all its element's atoms, and its marks are the means around their 10% and 90% points. Its count includes its share of the bonds, so a formally empty shell has one too.", "Energies are from the Fermi level, and states are counted down to −12 eV, or −17 for La 5d, In 5s, In 5p and C 2p. A shell may have gaps between its marks, so its centre is a mean and needn't be a level. Weight in a distant band can pull a mark far out, and the centre too.", "Densities of states are of both spins, and are converged to about 5%, except beside narrow peaks and in dips. Those at the Fermi level are averaged over about 0.1 eV, so beside a steep edge they take in its tail.", "The rest of the states lies in shells that aren't named, such as most elements' outer s, or in no orbital, as between the atoms. Most metals' empty p shells aren't projected on, so their neighbours' counts and shares take in part of that weight.", "The d shell of La is wide enough to take in part of the neighbours' states, so its weight in the filled states and at the Fermi level can be too high.", "The f shell of La is empty in the free atom, so its count is mixed in from other states, and its weight in the filled states and at the Fermi level depends much on the projection.", "These states are calculated without spin–orbit coupling, which would split In 5p."], "values": {"filled_shells": {"La 5d": {"electrons_per_atom": 2.1, "centre_eV": null, "lower_mark_eV": null, "upper_mark_eV": -0.3}, "La 4f": {"electrons_per_atom": 0.2, "centre_eV": -1.37, "lower_mark_eV": -4.4, "upper_mark_eV": -0.2}, "In 5s": {"electrons_per_atom": 1.2, "centre_eV": -5.31, "lower_mark_eV": -6.2, "upper_mark_eV": -4.0}, "In 5p": {"electrons_per_atom": 2.1, "centre_eV": -1.42, "lower_mark_eV": -3.2, "upper_mark_eV": -0.6}, "C 2p": {"electrons_per_atom": 3.0, "centre_eV": -1.98, "lower_mark_eV": -3.0, "upper_mark_eV": -0.9}}, "states_at_the_fermi_level_per_eV_per_atom": 0.73, "mean_states_per_eV_per_atom_in_ranges_from_the_fermi_level": {"−1.5 to 0 eV": 0.84, "−0.3 to 0 eV": 0.71, "0 to 0.3 eV": 0.79, "0 to 1.5 eV": 1.06}, "shares_at_the_fermi_level_percent": {"La 5d": 70, "In 5p": 14, "La 4f": 7, "C 2p": 3, "In 5s": 1, "the rest": 5}, "states_at_the_fermi_level_per_eV_per_atom_of_its_element": {"La 5d": 0.89, "La 4f": 0.089, "In 5s": 0.028, "In 5p": 0.34, "C 2p": 0.16}}, "structure": {"origin_choice": 2, "cell": {"a": 5.234, "c": 29.712}, "sites": [["La", "8e", 0, 0.25, 0.1245], ["La", "8e", 0, 0.25, 0.7907], ["In", "8e", 0, 0.25, 0.2907], ["C", "4a", 0, 0.75, 0.125]], "relaxed_in": "r²SCAN", "starting_structure": "a calculated one, made by putting other elements into a structure from the Materials Project or the Crystallography Open Database and relaxing it with the learned potential PET-OMat"}, "ground_state": {"method": "r²SCAN", "program": "our DFT code", "energy_above_hull_meV_per_atom": 39, "magnetic_order": "none"}, "notes_on_the_results": {"notes": ["Part of La 5d lies far down, among the s bands, which pull its lower mark down to −6.1 eV, and can pull its centre too, which comes out at −1.78 eV, so neither is given as a value.", "Within 1.5 eV of the Fermi level the density of states, per eV and atom and averaged over about 0.1 eV, is highest (1.65) at +1.45 eV. Within 1.5 eV of the Fermi level it is lowest (0.27) at −0.45 eV."]}, "run_times": {"this_property": ["Our DFT code, r²SCAN single point with density of states (14 atoms, 7×7×7 k-mesh, 13×13×13 k-mesh for the density of states): 67 s on 16 vCPUs (AMD EPYC)."]}}